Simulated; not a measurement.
{"subject": "A step of wet etching: the Si–N bond of Si(NHSiH₃)₂(OH)–NHSiH₃, attacked in water by water, helped by H₃PO₄, with 3 further water molecules", "context": "The cluster is a free molecule that stands for one site of silicon nitride, with no lattice to hold it. The etchant is met in hot phosphoric acid. Clusters and etchants are crossed systematically, so this needn't be a workable etch, and one step's rate isn't a film's etch rate.", "cluster_smiles": "O[Si:1](N[SiH3])(N[SiH3])[NH:2][SiH3]", "etchant_smiles": "[OH2:3].OP(O)(O)=O", "numbered_atoms": "1 is the centre, 2 leaves it, and 3 or an atom like it attacks. Protons on N, O, S and halogens are free to move, so the names are of the starting forms.", "total_charge": 0, "method": {"search": "A learned potential (OrbMol-v2), with a correction for the solvent that we fitted to DFT, searched at random for the complexes, intermediates and saddles, with protons passing directly or by way of the other molecules. It kept only paths on which the named etchant breaks the named bond, though a water may bind the centre too, and which leave the cluster's other bonds whole. So an attack by another of the molecules, on another bond or on a capping group may be faster. Most of that search ran on a quicker network that we taught to copy the potential, which then refined the lowest. All structures are closed shells, so no path by way of radicals, or of the solid's own electrons and holes, was searched.", "structures_and_vibrations": "B3LYP-D4 in PySCF, in a C-PCM continuum of water with SMD's radii (but at least 2 Å for metals), then converged the lowest candidates, followed each saddle downhill to both its ends by relaxations in short steps, and gave the vibrations, by differences of its forces. Its basis is def2-SVP on H to F, and def2-TZVP on heavier atoms without the main groups' f functions, with diffuse functions on N, chalcogens and halogens. Every structure, vibration and energy here is from DFT or beyond. ", "energies": "Final energies are single points by PySCF, in the def2-TZVPD basis with density fitting, in SMD's continuum of water at 25 °C, with SMD18's radii for Br and I and at least 2 Å for each metal. Elements past Kr have def2's scalar-relativistic core potentials, and there is no other relativity, no spin–orbit coupling and no counterpoise correction. The second continuum is C-PCM, with 1.2 times the van der Waals radii (1.32 Å for H, and at least 2.4 Å for metals) and no surface tensions. The values in a vacuum are on the same structures. There most ions with two or more negative charges don't bind their last electrons, which only the basis holds in. CCSD(T) is a composite estimate of its basis limit in a vacuum, with ωB97M-V's solvation energy added: Hartree–Fock in quadruple zeta, MP2's correlation extrapolated from triple and quadruple zeta (both by PySCF), and Psi4's DLPNO-CCSD(T) less its local MP2 in triple zeta, with its normal cut-offs, but for a tight one on pairs and looser ones on triples. The bases are jun-cc-pV(n+d)Z for H, B to F and Al to Cl, cc-pwCVnZ for the d block, and aug-cc-pwCVnZ less its highest diffuse shell for the heavier p block, with core potentials from Cu on. The d block's outer cores and the heavier p block's d shells are correlated, and other cores are frozen. On 14 small reactions of ours, the local approximation was 0.014 eV (0.6% of their mean size) from canonical CCSD(T) on average, and at most 0.04 eV (3%), and bound every complex a little too weakly.", "charges_and_bond_orders": "Charges, Wiberg's bond orders (both in intrinsic atomic orbitals) and frontier levels are ωB97M-V's in SMD. Atoms are numbered by their lines in that point's own structure, and angles are in degrees.", "free_energies": "A free energy adds to each method's energy the zero-point and thermal terms of a rigid rotor and harmonic oscillator, with Grimme's free-rotor entropy for soft modes, at 1 mol/L. Each state is the lowest arrangement that was found for it, with no symmetry number or entropy of conformers, so values are for one bond. Changes of conformer and of hydrogen bonds, the moves of protons away from an intermediate's centre or within the reactants' and products' complexes, and a metal's uptake of water are all taken to be fast.", "barriers_and_rates": "The barrier is the largest rise in free energy along the path, from the separate reactants, their complex, or any intermediate that is reached before that rise's top. B3LYP-D4, with estimated thermal terms, judges which minima off the path are so reached. But where such a minimum seemed deep enough to raise the barrier, and its way in lay within about 30 kJ/mol of that top, ωB97M-V at 25 °C settles it for all methods. Every method's barrier is along the path that is lowest by ωB97M-V, which needn't be its own lowest. Rates are Eyring's, with no tunnelling or recrossing. The continuum is that of pure water at 25 °C at every temperature, which is a rough stand-in for a hot or concentrated bath, and its own entropy is counted in the energy. Bringing molecules together costs a gas's entropy here, so a barrier from the separate reactants probably grows too fast with temperature, by roughly 15 kJ/mol in 100 K, and these rates give no reliable activation energy."}, "known_errors": "These calculations missed their check against measurements, in every method. On 31 measured rates of molecules in water, ωB97M-V's barriers are 13 kJ/mol (17%) off on average, which is over a hundredfold in rate. It orders 49 of 53 clearly different pairs of molecules' rates rightly, but its differences are about as far off as the measured ones are large. Against 19 etch rates of Si, Ge and their compounds, each taken as one site's barrier, it's 27 kJ/mol (30%) off, and orders only 16 of 21 clear pairs rightly, so it doesn't predict selectivities. Its 22 activation energies are 30 kJ/mol (51%) too low on average. No molecule tested an oxidation, fluoride's attack on Si, or any bond of Si or Ge but Si–O, and nothing tested HfO₂, ZrO₂, a low-k film or any III–V compound but AlN. For Si–N bonds, ωB97M-V's barriers are 38 kJ/mol (40%) too low on average against six etch rates of silicon nitride, and they wrongly make it faster than silica in dilute HF. Water's own path also runs in such a bath, so a barrier above water's doesn't mean that this etchant slows the step. In our own tests, three new searches in place of the one, with an earlier and less thorough way of following them up, moved 102 barriers by 4 kJ/mol (6%) on average, 13 of them by over 10, and by at most 26. Converging and vibrating the structures again in a triple-zeta basis on every atom moved 21 smaller cases' barriers by 1.2 kJ/mol (1.4%) on average, and by at most 4. The forces leave out the grid's response. Adding it, on a finer grid, moved 34 structures' free energies by 0.3 kJ/mol on average (0.4% of a typical barrier), and by at most 3.", "separate_reactants": {"about": "The zero of every level is the cluster alone at 1 mol/L, and the etchant together with its waters at 1 mol/L, each in the continuum.", "cluster": {"centre": "Si2", "centre's_charge": 1.81, "centre's_neighbours": [{"atoms": "Si2–N7", "group": "NH(Si), which leaves", "length_ang": 1.717, "bond_order": 0.75, "charge": -1.2, "hydrogen_bonds_accepted": 0}, {"atoms": "Si2–O1", "group": "OH", "length_ang": 1.654, "bond_order": 0.74, "charge": -0.91, "hydrogen_bonds_accepted": 0, "angle_from_the_leaving_atom": 113}, {"atoms": "Si2–N3", "group": "NH(Si)", "length_ang": 1.715, "bond_order": 0.76, "charge": -1.2, "hydrogen_bonds_accepted": 0, "angle_from_the_leaving_atom": 108}, {"atoms": "Si2–N5", "group": "NH(Si)", "length_ang": 1.712, "bond_order": 0.77, "charge": -1.2, "hydrogen_bonds_accepted": 0, "angle_from_the_leaving_atom": 109}], "highest_filled_eV": -9.811, "lowest_empty_eV": 0.802}, "etchant_with_its_waters": {"molecules": "H₃PO₄ + 4 H₂O", "highest_filled_eV": -11.133}}, "mechanism": "associative: the centre takes a new group, and the bond breaks afterwards", "lowest_path_found": [{"point": "the reactants' complex", "molecules": "Si₄H₁₄N₃O⁺ + H₂PO₄⁻ + 4 H₂O", "free_energy_at_25_C_kJ_per_mol": {"ωB97M-V": 34.7, "PBE0-D3(BJ)": 24.7, "r²SCAN-D4": 28.4, "LC-ωPBE-D3(BJ)": 30.9, "ωB97M-V in C-PCM": 40.8}, "energy_without_thermal_terms_by_ωB97M-V_kJ_per_mol": -38.7, "centre": "Si2", "centre's_charge": 1.81, "centre's_neighbours": [{"atoms": "Si2–N7", "group": "NH₂(Si), which leaves", "length_ang": 1.824, "bond_order": 0.57, "charge": -0.99, "hydrogen_bonds_accepted": 0}, {"atoms": "Si2–O1", "group": "OH", "length_ang": 1.637, "bond_order": 0.76, "charge": -0.89, "hydrogen_bonds_accepted": 1, "angle_from_the_leaving_atom": 104}, {"atoms": "Si2–N3", "group": "NH(Si)", "length_ang": 1.695, "bond_order": 0.81, "charge": -1.19, "hydrogen_bonds_accepted": 0, "angle_from_the_leaving_atom": 109}, {"atoms": "Si2–N5", "group": "NH(Si)", "length_ang": 1.689, "bond_order": 0.85, "charge": -1.2, "hydrogen_bonds_accepted": 0, "angle_from_the_leaving_atom": 108}]}, {"point": "saddle 1", "what": "Between the two ends of its descents, Si2–O10 forms.", "unstable_mode_per_cm": "82i", "that_mode_mostly_changes": ["Si2–O10"], "free_energy_at_25_C_kJ_per_mol": {"ωB97M-V": 45.4, "PBE0-D3(BJ)": 49.0, "r²SCAN-D4": 45.9, "LC-ωPBE-D3(BJ)": 45.7, "ωB97M-V in C-PCM": 48.4}, "energy_without_thermal_terms_by_ωB97M-V_kJ_per_mol": -34.6, "centre": "Si2", "centre's_charge": 1.76, "centre's_neighbours": [{"atoms": "Si2–N7", "group": "NH₂(Si), which leaves", "length_ang": 1.844, "bond_order": 0.54, "charge": -0.95, "hydrogen_bonds_accepted": 0}, {"atoms": "Si2–O1", "group": "OH", "length_ang": 1.7, "bond_order": 0.63, "charge": -0.91, "hydrogen_bonds_accepted": 0, "angle_from_the_leaving_atom": 91}, {"atoms": "Si2–N3", "group": "NH(Si)", "length_ang": 1.711, "bond_order": 0.81, "charge": -1.17, "hydrogen_bonds_accepted": 0, "angle_from_the_leaving_atom": 114}, {"atoms": "Si2–N5", "group": "NH(Si)", "length_ang": 1.705, "bond_order": 0.82, "charge": -1.18, "hydrogen_bonds_accepted": 0, "angle_from_the_leaving_atom": 114}, {"atoms": "Si2–O10", "group": "O(P)", "length_ang": 2.214, "bond_order": 0.24, "charge": -1.0, "hydrogen_bonds_accepted": 1, "angle_from_the_leaving_atom": 81}]}, {"point": "intermediate 1", "what": "an adduct", "molecules": "Si₄H₁₅PN₃O₅⁻ + H₃O⁺ + 3 H₂O", "free_energy_at_25_C_kJ_per_mol": {"ωB97M-V": 21.4, "PBE0-D3(BJ)": 14.1, "r²SCAN-D4": 10.6, "LC-ωPBE-D3(BJ)": 14.4, "ωB97M-V in C-PCM": 32.6}, "energy_without_thermal_terms_by_ωB97M-V_kJ_per_mol": -69.8, "centre": "Si2", "centre's_charge": 1.74, "centre's_neighbours": [{"atoms": "Si2–N7", "group": "NH₂(Si), which leaves", "length_ang": 2.052, "bond_order": 0.39, "charge": -0.93, "hydrogen_bonds_accepted": 0}, {"atoms": "Si2–O1", "group": "OH", "length_ang": 1.676, "bond_order": 0.7, "charge": -0.88, "hydrogen_bonds_accepted": 1, "angle_from_the_leaving_atom": 83}, {"atoms": "Si2–N3", "group": "NH(Si)", "length_ang": 1.752, "bond_order": 0.72, "charge": -1.16, "hydrogen_bonds_accepted": 1, "angle_from_the_leaving_atom": 89}, {"atoms": "Si2–N5", "group": "NH(Si)", "length_ang": 1.728, "bond_order": 0.77, "charge": -1.17, "hydrogen_bonds_accepted": 0, "angle_from_the_leaving_atom": 90}, {"atoms": "Si2–O10", "group": "O(P)", "length_ang": 1.788, "bond_order": 0.5, "charge": -0.97, "hydrogen_bonds_accepted": 0, "angle_from_the_leaving_atom": 178}]}, {"point": "saddle 2", "what": "Between the two ends of its descents, H39 moves from O16 to N3.", "unstable_mode_per_cm": "978i", "that_mode_mostly_changes": ["N3–H39", "O16–H39"], "free_energy_at_25_C_kJ_per_mol": {"ωB97M-V": 30.6, "PBE0-D3(BJ)": 20.4, "r²SCAN-D4": 16.5, "LC-ωPBE-D3(BJ)": 20.5, "ωB97M-V in C-PCM": 43.9}, "energy_without_thermal_terms_by_ωB97M-V_kJ_per_mol": -53.7, "centre": "Si2", "centre's_charge": 1.75, "centre's_neighbours": [{"atoms": "Si2–N7", "group": "NH₂(Si), which leaves", "length_ang": 2.042, "bond_order": 0.4, "charge": -0.93, "hydrogen_bonds_accepted": 0}, {"atoms": "Si2–O1", "group": "OH", "length_ang": 1.667, "bond_order": 0.72, "charge": -0.88, "hydrogen_bonds_accepted": 1, "angle_from_the_leaving_atom": 83}, {"atoms": "Si2–N3", "group": "NH(Si)", "length_ang": 1.807, "bond_order": 0.62, "charge": -1.06, "hydrogen_bonds_accepted": 1, "angle_from_the_leaving_atom": 89}, {"atoms": "Si2–N5", "group": "NH(Si)", "length_ang": 1.718, "bond_order": 0.8, "charge": -1.17, "hydrogen_bonds_accepted": 0, "angle_from_the_leaving_atom": 90}, {"atoms": "Si2–O10", "group": "O(P)", "length_ang": 1.767, "bond_order": 0.53, "charge": -0.97, "hydrogen_bonds_accepted": 0, "angle_from_the_leaving_atom": 178}], "other_changing_bonds": [{"atoms": "N3–H39", "length_ang": 1.313, "bond_order": 0.41}, {"atoms": "O16–H39", "length_ang": 1.211, "bond_order": 0.43}]}, {"point": "intermediate 2", "what": "an adduct", "molecules": "Si₄H₁₆PN₃O₅ + 4 H₂O", "free_energy_at_25_C_kJ_per_mol": {"ωB97M-V": 11.4, "PBE0-D3(BJ)": 6.8, "r²SCAN-D4": 8.2, "LC-ωPBE-D3(BJ)": 2.5, "ωB97M-V in C-PCM": 18.2}, "energy_without_thermal_terms_by_ωB97M-V_kJ_per_mol": -77.6, "centre": "Si2", "centre's_charge": 1.75, "centre's_neighbours": [{"atoms": "Si2–N7", "group": "NH₂(Si), which leaves", "length_ang": 1.857, "bond_order": 0.55, "charge": -0.96, "hydrogen_bonds_accepted": 0}, {"atoms": "Si2–O1", "group": "OH", "length_ang": 1.652, "bond_order": 0.75, "charge": -0.87, "hydrogen_bonds_accepted": 1, "angle_from_the_leaving_atom": 114}, {"atoms": "Si2–N3", "group": "NH₂(Si)", "length_ang": 2.025, "bond_order": 0.42, "charge": -0.94, "hydrogen_bonds_accepted": 0, "angle_from_the_leaving_atom": 88}, {"atoms": "Si2–N5", "group": "NH(Si)", "length_ang": 1.714, "bond_order": 0.81, "charge": -1.16, "hydrogen_bonds_accepted": 0, "angle_from_the_leaving_atom": 116}, {"atoms": "Si2–O10", "group": "O(P)", "length_ang": 1.752, "bond_order": 0.55, "charge": -0.98, "hydrogen_bonds_accepted": 0, "angle_from_the_leaving_atom": 92}]}, {"point": "saddle 3", "what": "Between the two ends of its descents, Si2–O16 forms.", "unstable_mode_per_cm": "59i", "that_mode_mostly_changes": ["Si2–O16"], "free_energy_at_25_C_kJ_per_mol": {"ωB97M-V": 54.1, "PBE0-D3(BJ)": 56.4, "r²SCAN-D4": 54.8, "LC-ωPBE-D3(BJ)": 48.6, "ωB97M-V in C-PCM": 65.9}, "energy_without_thermal_terms_by_ωB97M-V_kJ_per_mol": -36.9, "centre": "Si2", "centre's_charge": 1.75, "centre's_neighbours": [{"atoms": "Si2–N7", "group": "NH₂(Si), which leaves", "length_ang": 1.877, "bond_order": 0.51, "charge": -0.94, "hydrogen_bonds_accepted": 0}, {"atoms": "Si2–O1", "group": "OH", "length_ang": 1.698, "bond_order": 0.66, "charge": -0.89, "hydrogen_bonds_accepted": 1, "angle_from_the_leaving_atom": 99}, {"atoms": "Si2–N3", "group": "NH₂(Si)", "length_ang": 1.988, "bond_order": 0.45, "charge": -0.93, "hydrogen_bonds_accepted": 0, "angle_from_the_leaving_atom": 93}, {"atoms": "Si2–N5", "group": "NH(Si)", "length_ang": 1.74, "bond_order": 0.76, "charge": -1.16, "hydrogen_bonds_accepted": 0, "angle_from_the_leaving_atom": 104}, {"atoms": "Si2–O10", "group": "O(P)", "length_ang": 1.709, "bond_order": 0.62, "charge": -0.96, "hydrogen_bonds_accepted": 0, "angle_from_the_leaving_atom": 99}, {"atoms": "Si2–O16", "group": "OH₂", "length_ang": 2.853, "bond_order": 0.07, "charge": -0.8, "hydrogen_bonds_accepted": 0, "angle_from_the_leaving_atom": 164}]}, {"point": "intermediate 3", "what": "an adduct", "molecules": "Si₄H₁₈PN₃O₆ + 3 H₂O", "free_energy_at_25_C_kJ_per_mol": {"ωB97M-V": 29.0, "PBE0-D3(BJ)": 31.7, "r²SCAN-D4": 25.2, "LC-ωPBE-D3(BJ)": 20.8, "ωB97M-V in C-PCM": 38.2}, "energy_without_thermal_terms_by_ωB97M-V_kJ_per_mol": -68.0, "centre": "Si2", "centre's_charge": 1.73, "centre's_neighbours": [{"atoms": "Si2–N7", "group": "NH₂(Si), which leaves", "length_ang": 1.982, "bond_order": 0.44, "charge": -0.92, "hydrogen_bonds_accepted": 0}, {"atoms": "Si2–O1", "group": "OH", "length_ang": 1.733, "bond_order": 0.58, "charge": -0.86, "hydrogen_bonds_accepted": 1, "angle_from_the_leaving_atom": 93}, {"atoms": "Si2–N3", "group": "NH₂(Si)", "length_ang": 1.966, "bond_order": 0.46, "charge": -0.92, "hydrogen_bonds_accepted": 0, "angle_from_the_leaving_atom": 171}, {"atoms": "Si2–N5", "group": "NH(Si)", "length_ang": 1.779, "bond_order": 0.67, "charge": -1.19, "hydrogen_bonds_accepted": 0, "angle_from_the_leaving_atom": 92}, {"atoms": "Si2–O10", "group": "O(P)", "length_ang": 1.743, "bond_order": 0.55, "charge": -0.99, "hydrogen_bonds_accepted": 0, "angle_from_the_leaving_atom": 85}, {"atoms": "Si2–O16", "group": "OH₂", "length_ang": 1.931, "bond_order": 0.41, "charge": -0.69, "hydrogen_bonds_accepted": 0, "angle_from_the_leaving_atom": 85}], "imaginary_modes_counted_as_real_per_cm": ["8i"]}, {"point": "saddle 4", "what": "Between the two ends of its descents, H32 moves from O1 to O9 and H35 moves from O9 to O13.", "unstable_mode_per_cm": "160i", "that_mode_mostly_changes": ["O1–H32", "O13–H35", "O9–H32"], "free_energy_at_25_C_kJ_per_mol": {"ωB97M-V": 31.2, "PBE0-D3(BJ)": 29.9, "r²SCAN-D4": 21.5, "LC-ωPBE-D3(BJ)": 20.6, "ωB97M-V in C-PCM": 41.5}, "energy_without_thermal_terms_by_ωB97M-V_kJ_per_mol": -58.3, "centre": "Si2", "centre's_charge": 1.73, "centre's_neighbours": [{"atoms": "Si2–N7", "group": "NH₂(Si), which leaves", "length_ang": 1.991, "bond_order": 0.42, "charge": -0.92, "hydrogen_bonds_accepted": 0}, {"atoms": "Si2–O1", "group": "OH", "length_ang": 1.803, "bond_order": 0.5, "charge": -0.8, "hydrogen_bonds_accepted": 1, "angle_from_the_leaving_atom": 89}, {"atoms": "Si2–N3", "group": "NH₂(Si)", "length_ang": 1.993, "bond_order": 0.43, "charge": -0.92, "hydrogen_bonds_accepted": 0, "angle_from_the_leaving_atom": 175}, {"atoms": "Si2–N5", "group": "NH(Si)", "length_ang": 1.789, "bond_order": 0.66, "charge": -1.19, "hydrogen_bonds_accepted": 0, "angle_from_the_leaving_atom": 92}, {"atoms": "Si2–O10", "group": "O(P)", "length_ang": 1.799, "bond_order": 0.5, "charge": -0.97, "hydrogen_bonds_accepted": 0, "angle_from_the_leaving_atom": 86}, {"atoms": "Si2–O16", "group": "OH", "length_ang": 1.72, "bond_order": 0.62, "charge": -0.93, "hydrogen_bonds_accepted": 0, "angle_from_the_leaving_atom": 90}], "other_changing_bonds": [{"atoms": "O1–H32", "length_ang": 1.334, "bond_order": 0.3}, {"atoms": "O9–H32", "length_ang": 1.104, "bond_order": 0.53}, {"atoms": "O9–H35", "length_ang": 1.079, "bond_order": 0.56}, {"atoms": "O13–H35", "length_ang": 1.384, "bond_order": 0.27}]}, {"point": "intermediate 4", "what": "an adduct", "molecules": "Si₄H₁₈PN₃O₆ + 3 H₂O", "free_energy_at_25_C_kJ_per_mol": {"ωB97M-V": 17.5, "PBE0-D3(BJ)": 22.4, "r²SCAN-D4": 15.9, "LC-ωPBE-D3(BJ)": 12.1, "ωB97M-V in C-PCM": 21.5}, "energy_without_thermal_terms_by_ωB97M-V_kJ_per_mol": -76.7, "centre": "Si2", "centre's_charge": 1.73, "centre's_neighbours": [{"atoms": "Si2–N7", "group": "NH₂(Si), which leaves", "length_ang": 1.997, "bond_order": 0.41, "charge": -0.92, "hydrogen_bonds_accepted": 0}, {"atoms": "Si2–O1", "group": "OH", "length_ang": 1.764, "bond_order": 0.55, "charge": -0.86, "hydrogen_bonds_accepted": 1, "angle_from_the_leaving_atom": 90}, {"atoms": "Si2–N3", "group": "NH₂(Si)", "length_ang": 1.997, "bond_order": 0.42, "charge": -0.92, "hydrogen_bonds_accepted": 0, "angle_from_the_leaving_atom": 174}, {"atoms": "Si2–N5", "group": "NH(Si)", "length_ang": 1.789, "bond_order": 0.66, "charge": -1.19, "hydrogen_bonds_accepted": 0, "angle_from_the_leaving_atom": 93}, {"atoms": "Si2–O10", "group": "O(P)", "length_ang": 1.837, "bond_order": 0.46, "charge": -0.96, "hydrogen_bonds_accepted": 0, "angle_from_the_leaving_atom": 85}, {"atoms": "Si2–O16", "group": "OH", "length_ang": 1.722, "bond_order": 0.62, "charge": -0.93, "hydrogen_bonds_accepted": 0, "angle_from_the_leaving_atom": 89}]}, {"point": "saddle 5", "what": "Between the two ends of its descents, Si2–O10 breaks.", "unstable_mode_per_cm": "30i", "that_mode_mostly_changes": ["Si2–O10"], "free_energy_at_25_C_kJ_per_mol": {"ωB97M-V": 45.6, "PBE0-D3(BJ)": 51.8, "r²SCAN-D4": 44.7, "LC-ωPBE-D3(BJ)": 43.9, "ωB97M-V in C-PCM": 52.4}, "energy_without_thermal_terms_by_ωB97M-V_kJ_per_mol": -43.0, "centre": "Si2", "centre's_charge": 1.76, "centre's_neighbours": [{"atoms": "Si2–N7", "group": "NH₂(Si), which leaves", "length_ang": 1.973, "bond_order": 0.46, "charge": -0.92, "hydrogen_bonds_accepted": 0}, {"atoms": "Si2–O1", "group": "OH", "length_ang": 1.693, "bond_order": 0.66, "charge": -0.9, "hydrogen_bonds_accepted": 0, "angle_from_the_leaving_atom": 89}, {"atoms": "Si2–N3", "group": "NH₂(Si)", "length_ang": 1.981, "bond_order": 0.44, "charge": -0.91, "hydrogen_bonds_accepted": 0, "angle_from_the_leaving_atom": 160}, {"atoms": "Si2–N5", "group": "NH(Si)", "length_ang": 1.731, "bond_order": 0.72, "charge": -1.19, "hydrogen_bonds_accepted": 0, "angle_from_the_leaving_atom": 100}, {"atoms": "Si2–O10", "group": "O(P)", "length_ang": 2.591, "bond_order": 0.12, "charge": -1.03, "hydrogen_bonds_accepted": 1, "angle_from_the_leaving_atom": 80}, {"atoms": "Si2–O16", "group": "OH", "length_ang": 1.688, "bond_order": 0.68, "charge": -0.87, "hydrogen_bonds_accepted": 1, "angle_from_the_leaving_atom": 90}]}, {"point": "intermediate 5", "what": "an adduct", "molecules": "Si₄H₁₆N₃O₂⁺ + H₂PO₄⁻ + 3 H₂O", "free_energy_at_25_C_kJ_per_mol": {"ωB97M-V": 7.7, "PBE0-D3(BJ)": 8.0, "r²SCAN-D4": 3.2, "LC-ωPBE-D3(BJ)": 1.8, "ωB97M-V in C-PCM": 15.7}, "energy_without_thermal_terms_by_ωB97M-V_kJ_per_mol": -70.6, "centre": "Si2", "centre's_charge": 1.78, "centre's_neighbours": [{"atoms": "Si2–N7", "group": "NH₂(Si), which leaves", "length_ang": 1.998, "bond_order": 0.43, "charge": -0.93, "hydrogen_bonds_accepted": 0}, {"atoms": "Si2–O1", "group": "OH", "length_ang": 1.653, "bond_order": 0.75, "charge": -0.9, "hydrogen_bonds_accepted": 1, "angle_from_the_leaving_atom": 92}, {"atoms": "Si2–N3", "group": "NH₂(Si)", "length_ang": 2.026, "bond_order": 0.4, "charge": -0.93, "hydrogen_bonds_accepted": 0, "angle_from_the_leaving_atom": 178}, {"atoms": "Si2–N5", "group": "NH(Si)", "length_ang": 1.737, "bond_order": 0.73, "charge": -1.19, "hydrogen_bonds_accepted": 0, "angle_from_the_leaving_atom": 92}, {"atoms": "Si2–O16", "group": "OH", "length_ang": 1.645, "bond_order": 0.76, "charge": -0.93, "hydrogen_bonds_accepted": 0, "angle_from_the_leaving_atom": 92}]}, {"point": "saddle 6", "what": "Between the two ends of its descents, Si2–N7 breaks.", "unstable_mode_per_cm": "146i", "that_mode_mostly_changes": ["Si2–N7"], "free_energy_at_25_C_kJ_per_mol": {"ωB97M-V": 25.3, "PBE0-D3(BJ)": 28.6, "r²SCAN-D4": 21.4, "LC-ωPBE-D3(BJ)": 26.5, "ωB97M-V in C-PCM": 30.6}, "energy_without_thermal_terms_by_ωB97M-V_kJ_per_mol": -49.3, "centre": "Si2", "centre's_charge": 1.81, "centre's_neighbours": [{"atoms": "Si2–N7", "group": "NH₂(Si), which leaves", "length_ang": 2.506, "bond_order": 0.19, "charge": -0.97, "hydrogen_bonds_accepted": 0}, {"atoms": "Si2–O1", "group": "OH", "length_ang": 1.621, "bond_order": 0.81, "charge": -0.93, "hydrogen_bonds_accepted": 0, "angle_from_the_leaving_atom": 84}, {"atoms": "Si2–N3", "group": "NH₂(Si)", "length_ang": 1.906, "bond_order": 0.48, "charge": -0.95, "hydrogen_bonds_accepted": 0, "angle_from_the_leaving_atom": 174}, {"atoms": "Si2–N5", "group": "NH(Si)", "length_ang": 1.712, "bond_order": 0.76, "charge": -1.2, "hydrogen_bonds_accepted": 0, "angle_from_the_leaving_atom": 87}, {"atoms": "Si2–O16", "group": "OH", "length_ang": 1.623, "bond_order": 0.8, "charge": -0.91, "hydrogen_bonds_accepted": 0, "angle_from_the_leaving_atom": 84}]}, {"point": "the products' complex", "molecules": "Si₃H₁₀N₂O₂ + H₂PO₄⁻ + SiH₆N⁺ + 3 H₂O", "free_energy_at_25_C_kJ_per_mol": {"ωB97M-V": -16.0, "PBE0-D3(BJ)": -21.4, "r²SCAN-D4": -25.2, "LC-ωPBE-D3(BJ)": -17.9, "ωB97M-V in C-PCM": -14.0}, "energy_without_thermal_terms_by_ωB97M-V_kJ_per_mol": -84.4, "centre": "Si2", "centre's_charge": 1.84, "centre's_neighbours": [{"atoms": "Si2–N7", "group": "NH₃(Si), which leaves", "length_ang": 3.635, "bond_order": 0, "charge": -0.78, "hydrogen_bonds_accepted": 0}, {"atoms": "Si2–O1", "group": "OH", "length_ang": 1.626, "bond_order": 0.8, "charge": -0.93, "hydrogen_bonds_accepted": 0}, {"atoms": "Si2–N3", "group": "NH(Si)", "length_ang": 1.707, "bond_order": 0.79, "charge": -1.2, "hydrogen_bonds_accepted": 0}, {"atoms": "Si2–N5", "group": "NH(Si)", "length_ang": 1.728, "bond_order": 0.74, "charge": -1.2, "hydrogen_bonds_accepted": 1}, {"atoms": "Si2–O9", "group": "OH", "length_ang": 1.661, "bond_order": 0.68, "charge": -0.87, "hydrogen_bonds_accepted": 1}]}], "barrier": {"at_25_C_kJ_per_mol": {"ωB97M-V": 54.1, "PBE0-D3(BJ)": 56.4, "r²SCAN-D4": 54.8, "LC-ωPBE-D3(BJ)": 48.6, "ωB97M-V in C-PCM": 65.9}, "range_over_the_methods_kJ_per_mol": 17.3, "that_range_as_percent_of_ωB97M-V's_barrier": 32, "by_ωB97M-V_it_runs": "from the separate reactants to saddle 3", "its_parts_by_ωB97M-V_kJ_per_mol": {"energy_in_a_vacuum": 5.3, "the_continuum": -42.2, "zero_point_energy": 25.9, "thermal_enthalpy": -5.2, "minus_T_times_entropy": 70.3}, "the_same_rise_by_the_structures'_B3LYP-D4_kJ_per_mol": 54.8}, "rates": [{"celsius": 25, "barrier_by_ωB97M-V_kJ_per_mol": 54.1, "log10_of_the_rate_per_second_with_1_mol_per_L_of_etchant": {"ωB97M-V": 3.3, "PBE0-D3(BJ)": 2.9, "r²SCAN-D4": 3.2, "LC-ωPBE-D3(BJ)": 4.3, "ωB97M-V in C-PCM": 1.3}, "log10_of_the_dilute_rate_constant_from_the_separate_reactants_by_ωB97M-V_L_per_mol_s": 3.3}, {"celsius": 80, "barrier_by_ωB97M-V_kJ_per_mol": 67.0, "log10_of_the_rate_per_second_with_1_mol_per_L_of_etchant": {"ωB97M-V": 3.0, "PBE0-D3(BJ)": 2.6, "r²SCAN-D4": 2.9, "LC-ωPBE-D3(BJ)": 3.8, "ωB97M-V in C-PCM": 1.2}}, {"celsius": 160, "barrier_by_ωB97M-V_kJ_per_mol": 85.7, "log10_of_the_rate_per_second_with_1_mol_per_L_of_etchant": {"ωB97M-V": 2.6, "PBE0-D3(BJ)": 2.3, "r²SCAN-D4": 2.5, "LC-ωPBE-D3(BJ)": 3.3, "ωB97M-V in C-PCM": 1.2}}], "another_path": {"mechanism": "associative: the centre takes a new group, and the bond breaks afterwards", "points": ["the reactants' complex", {"point": "saddle 7", "what": "Between the two ends of its descents, Si2–O15 forms.", "unstable_mode_per_cm": "73i", "that_mode_mostly_changes": ["Si2–O15"], "free_energy_at_25_C_kJ_per_mol": {"ωB97M-V": 63.9, "PBE0-D3(BJ)": 64.2, "r²SCAN-D4": 62.5, "LC-ωPBE-D3(BJ)": 60.7, "ωB97M-V in C-PCM": 74.7}, "energy_without_thermal_terms_by_ωB97M-V_kJ_per_mol": -19.5, "centre": "Si2", "centre's_charge": 1.76, "centre's_neighbours": [{"atoms": "Si2–N7", "group": "NH₂(Si), which leaves", "length_ang": 1.898, "bond_order": 0.5, "charge": -0.94, "hydrogen_bonds_accepted": 0}, {"atoms": "Si2–O1", "group": "OH", "length_ang": 1.642, "bond_order": 0.76, "charge": -0.87, "hydrogen_bonds_accepted": 1, "angle_from_the_leaving_atom": 91}, {"atoms": "Si2–N3", "group": "NH(Si)", "length_ang": 1.703, "bond_order": 0.8, "charge": -1.19, "hydrogen_bonds_accepted": 0, "angle_from_the_leaving_atom": 103}, {"atoms": "Si2–N5", "group": "NH(Si)", "length_ang": 1.729, "bond_order": 0.79, "charge": -1.15, "hydrogen_bonds_accepted": 1, "angle_from_the_leaving_atom": 95}, {"atoms": "Si2–O15", "group": "OH₂", "length_ang": 2.276, "bond_order": 0.21, "charge": -0.71, "hydrogen_bonds_accepted": 0, "angle_from_the_leaving_atom": 167}]}, {"point": "intermediate 6", "what": "an adduct", "molecules": "Si₄H₁₆N₃O₂⁺ + H₂PO₄⁻ + 3 H₂O", "free_energy_at_25_C_kJ_per_mol": {"ωB97M-V": 49.4, "PBE0-D3(BJ)": 46.0, "r²SCAN-D4": 40.7, "LC-ωPBE-D3(BJ)": 45.0, "ωB97M-V in C-PCM": 65.6}, "energy_without_thermal_terms_by_ωB97M-V_kJ_per_mol": -42.4, "centre": "Si2", "centre's_charge": 1.74, "centre's_neighbours": [{"atoms": "Si2–N7", "group": "NH₂(Si), which leaves", "length_ang": 2.008, "bond_order": 0.43, "charge": -0.93, "hydrogen_bonds_accepted": 0}, {"atoms": "Si2–O1", "group": "OH", "length_ang": 1.671, "bond_order": 0.7, "charge": -0.86, "hydrogen_bonds_accepted": 1, "angle_from_the_leaving_atom": 84}, {"atoms": "Si2–N3", "group": "NH(Si)", "length_ang": 1.723, "bond_order": 0.79, "charge": -1.17, "hydrogen_bonds_accepted": 0, "angle_from_the_leaving_atom": 91}, {"atoms": "Si2–N5", "group": "NH(Si)", "length_ang": 1.754, "bond_order": 0.73, "charge": -1.16, "hydrogen_bonds_accepted": 1, "angle_from_the_leaving_atom": 92}, {"atoms": "Si2–O15", "group": "OH₂", "length_ang": 1.856, "bond_order": 0.44, "charge": -0.71, "hydrogen_bonds_accepted": 0, "angle_from_the_leaving_atom": 177}]}, {"point": "saddle 8", "what": "Between the two ends of its descents, H37 moves from O15 to O16.", "unstable_mode_per_cm": "428i", "that_mode_mostly_changes": ["O15–H37", "O16–H37"], "free_energy_at_25_C_kJ_per_mol": {"ωB97M-V": 53.3, "PBE0-D3(BJ)": 47.1, "r²SCAN-D4": 39.3, "LC-ωPBE-D3(BJ)": 48.0, "ωB97M-V in C-PCM": 69.0}, "energy_without_thermal_terms_by_ωB97M-V_kJ_per_mol": -30.5, "centre": "Si2", "centre's_charge": 1.74, "centre's_neighbours": [{"atoms": "Si2–N7", "group": "NH₂(Si), which leaves", "length_ang": 2.07, "bond_order": 0.39, "charge": -0.93, "hydrogen_bonds_accepted": 0}, {"atoms": "Si2–O1", "group": "OH", "length_ang": 1.681, "bond_order": 0.69, "charge": -0.86, "hydrogen_bonds_accepted": 1, "angle_from_the_leaving_atom": 82}, {"atoms": "Si2–N3", "group": "NH(Si)", "length_ang": 1.727, "bond_order": 0.79, "charge": -1.17, "hydrogen_bonds_accepted": 0, "angle_from_the_leaving_atom": 89}, {"atoms": "Si2–N5", "group": "NH(Si)", "length_ang": 1.761, "bond_order": 0.71, "charge": -1.15, "hydrogen_bonds_accepted": 1, "angle_from_the_leaving_atom": 89}, {"atoms": "Si2–O15", "group": "OH", "length_ang": 1.781, "bond_order": 0.53, "charge": -0.8, "hydrogen_bonds_accepted": 1, "angle_from_the_leaving_atom": 177}], "other_changing_bonds": [{"atoms": "O15–H37", "length_ang": 1.276, "bond_order": 0.36}, {"atoms": "O16–H37", "length_ang": 1.151, "bond_order": 0.48}]}, {"point": "intermediate 7", "what": "an adduct", "molecules": "Si₄H₁₅N₃O₂ + H₃PO₄ + 3 H₂O", "free_energy_at_25_C_kJ_per_mol": {"ωB97M-V": 37.1, "PBE0-D3(BJ)": 33.6, "r²SCAN-D4": 30.2, "LC-ωPBE-D3(BJ)": 33.6, "ωB97M-V in C-PCM": 41.7}, "energy_without_thermal_terms_by_ωB97M-V_kJ_per_mol": -44.8, "centre": "Si2", "centre's_charge": 1.75, "centre's_neighbours": [{"atoms": "Si2–N7", "group": "NH₂(Si), which leaves", "length_ang": 2.106, "bond_order": 0.36, "charge": -0.94, "hydrogen_bonds_accepted": 0}, {"atoms": "Si2–O1", "group": "OH", "length_ang": 1.686, "bond_order": 0.67, "charge": -0.86, "hydrogen_bonds_accepted": 1, "angle_from_the_leaving_atom": 82}, {"atoms": "Si2–N3", "group": "NH(Si)", "length_ang": 1.728, "bond_order": 0.78, "charge": -1.17, "hydrogen_bonds_accepted": 0, "angle_from_the_leaving_atom": 89}, {"atoms": "Si2–N5", "group": "NH(Si)", "length_ang": 1.765, "bond_order": 0.7, "charge": -1.14, "hydrogen_bonds_accepted": 1, "angle_from_the_leaving_atom": 87}, {"atoms": "Si2–O15", "group": "OH", "length_ang": 1.746, "bond_order": 0.57, "charge": -0.86, "hydrogen_bonds_accepted": 1, "angle_from_the_leaving_atom": 176}]}, {"point": "saddle 9", "what": "Between the two ends of its descents, Si2–N7 breaks.", "unstable_mode_per_cm": "120i", "that_mode_mostly_changes": ["Si2–N7"], "free_energy_at_25_C_kJ_per_mol": {"ωB97M-V": 38.8, "PBE0-D3(BJ)": 36.5, "r²SCAN-D4": 32.4, "LC-ωPBE-D3(BJ)": 37.8, "ωB97M-V in C-PCM": 41.2}, "energy_without_thermal_terms_by_ωB97M-V_kJ_per_mol": -37.5, "centre": "Si2", "centre's_charge": 1.78, "centre's_neighbours": [{"atoms": "Si2–N7", "group": "NH₂(Si), which leaves", "length_ang": 2.438, "bond_order": 0.21, "charge": -0.98, "hydrogen_bonds_accepted": 0}, {"atoms": "Si2–O1", "group": "OH", "length_ang": 1.661, "bond_order": 0.69, "charge": -0.86, "hydrogen_bonds_accepted": 1, "angle_from_the_leaving_atom": 79}, {"atoms": "Si2–N3", "group": "NH(Si)", "length_ang": 1.713, "bond_order": 0.8, "charge": -1.18, "hydrogen_bonds_accepted": 0, "angle_from_the_leaving_atom": 84}, {"atoms": "Si2–N5", "group": "NH(Si)", "length_ang": 1.746, "bond_order": 0.74, "charge": -1.15, "hydrogen_bonds_accepted": 1, "angle_from_the_leaving_atom": 82}, {"atoms": "Si2–O15", "group": "OH", "length_ang": 1.71, "bond_order": 0.62, "charge": -0.87, "hydrogen_bonds_accepted": 1, "angle_from_the_leaving_atom": 174}]}, "the products' complex"], "barrier_at_25_C_kJ_per_mol": {"ωB97M-V": 63.9, "PBE0-D3(BJ)": 64.2, "r²SCAN-D4": 62.5, "LC-ωPBE-D3(BJ)": 60.7, "ωB97M-V in C-PCM": 74.7}}, "net_reaction": {"about": "That bond's reaction with the neutral reagent, between separate molecules in the continuum with no explicit water, each at 1 mol/L but for water, which is pure. Against eight measured equilibria, ωB97M-V's net reactions are 28 kJ/mol (109%) too favourable for the four in which HF replaces a borate's OH, and 6 (47%) off on average for the rest.", "smiles": "O + O[Si](N[SiH3])(N[SiH3])N[SiH3] >> N[SiH3] + O[Si](O)(N[SiH3])N[SiH3]", "free_energy_at_25_C_kJ_per_mol": {"ωB97M-V": -36.5, "PBE0-D3(BJ)": -31.5, "r²SCAN-D4": -39.7, "LC-ωPBE-D3(BJ)": -28.9, "CCSD(T)": -36.4, "ωB97M-V in C-PCM": -41.7}, "energy_without_thermal_terms_by_ωB97M-V_kJ_per_mol": -18.3}, "other_saddles_or_held_points": {"about": "These are the structures' own B3LYP-D4 energies, with no thermal terms, above the reactants' complex. None is on the paths above.", "list": [{"between": ["the reactants' complex", "an adduct"], "is_a_saddle": true, "energy_kJ_per_mol": 44.0, "changing_bonds_ang": ["Si–O 2.37"]}]}, "starts_in_the_search": 9799, "doubts": ["Some of these results are doubtful; see the notes after them."], "series": ["Si(OH)–NHSiH₃, with NHSiH₃ or OSiH₃ on the centre, in which what changes is the number of OSiH₃ groups on the centre", "Si(OH)–NHSiH₃, with OH or NHSiH₃ on the centre, in which what changes is the number of NHSiH₃ groups on the centre", "Si(NHSiH₃)₂(OH)–NHSiH₃ with each etchant"], "structures_ang": {"the separate cluster": ["O -1.642 1.956 1.097", "Si -0.668 0.777 0.466", "N 0.678 0.468 1.483", "Si 1.317 -1.089 1.892", "N -0.124 1.355 -1.051", "Si 1.510 1.366 -1.620", "N -1.495 -0.709 0.227", "Si -1.572 -1.609 -1.249", "H -2.091 1.777 1.937", "H 1.152 1.270 1.901", "H 2.598 -0.873 2.610", "H 1.571 -1.911 0.683", "H 0.411 -1.870 2.775", "H -0.816 1.770 -1.677", "H 2.138 0.027 -1.495", "H 1.485 1.760 -3.050", "H 2.373 2.328 -0.883", "H -2.014 -1.101 1.014", "H -2.256 -2.893 -0.956", "H -2.333 -0.905 -2.315", "H -0.219 -1.894 -1.790"], "the reactants' complex": ["O -1.145 0.635 -1.100", "Si 0.485 0.633 -0.951", "N 1.054 2.015 -1.750", "Si 0.136 3.167 -2.681", "N 1.263 -0.790 -1.424", "Si 2.299 -1.040 -2.794", "N 0.760 0.839 0.841", "Si 1.058 2.515 1.469", "O 0.054 -2.268 2.491", "O -3.535 -0.922 1.344", "P -2.807 0.331 2.023", "O -3.646 0.779 3.169", "O -2.830 1.494 0.911", "O -1.356 -0.025 2.292", "O 2.492 -1.109 1.937", "O -2.249 -1.758 -0.857", "O -0.074 -3.108 -0.077", "H -1.599 -0.257 -1.126", "H 2.061 2.186 -1.727", "H -0.921 3.800 -1.856", "H -0.517 2.530 -3.851", "H 1.089 4.200 -3.149", "H 0.969 -1.650 -0.940", "H 1.588 -0.876 -4.090", "H 3.427 -0.077 -2.779", "H 2.821 -2.424 -2.707", "H -0.097 0.477 1.364", "H 1.064 2.400 2.941", "H -0.051 3.360 0.991", "H 2.366 2.960 0.955", "H -0.184 -2.819 3.252", "H -0.563 -1.485 2.501", "H -3.075 -1.279 0.534", "H -2.751 -2.186 -1.567", "H -2.231 1.311 0.146", "H 2.939 -0.798 2.739", "H 1.697 -1.598 2.258", "H -1.494 -2.367 -0.626", "H 1.526 0.199 1.175", "H 0.003 -4.069 -0.175", "H -0.027 -2.925 0.897"], "saddle 1": ["O -2.857 -0.283 -0.733", "Si -1.465 -0.018 0.207", "N -2.046 1.167 1.296", "Si -1.398 1.851 2.747", "N -1.082 -1.641 0.562", "Si -1.859 -3.022 -0.128", "N -0.569 0.672 -1.249", "Si -1.544 1.235 -2.672", "O 1.407 -1.084 -2.230", "O 0.450 0.494 1.195", "P 1.655 -0.217 1.793", "O 1.577 -1.714 1.818", "O 2.976 0.312 1.110", "O 1.855 0.233 3.318", "O 2.934 1.020 -1.371", "O 1.989 -3.058 -0.496", "O 1.093 2.842 -0.193", "H -3.704 -0.395 -0.281", "H 1.948 1.192 3.446", "H -0.960 0.837 3.735", "H -0.294 2.820 2.540", "H -2.527 2.607 3.357", "H -0.232 -1.844 1.093", "H -1.177 -4.220 0.426", "H -1.757 -3.080 -1.610", "H -3.301 -3.110 0.221", "H 0.026 1.465 -0.941", "H -0.563 1.956 -3.516", "H -2.583 2.167 -2.203", "H -2.066 0.066 -3.398", "H 1.337 -1.436 -3.130", "H 1.632 -1.855 -1.641", "H -3.016 1.426 1.117", "H 0.929 2.270 0.585", "H 2.939 0.563 0.121", "H 2.326 1.779 -1.293", "H 2.415 0.305 -1.813", "H 2.919 -3.324 -0.534", "H 1.884 -2.595 0.375", "H 0.586 3.653 -0.040", "H 0.124 -0.040 -1.589"], "intermediate 1": ["O -0.477 0.343 1.194", "Si 0.632 -0.733 0.545", "N 1.873 -0.133 -0.537", "Si 2.181 -0.819 -2.112", "N 0.694 -2.367 1.104", "Si -0.173 -3.719 0.469", "N 1.776 -0.144 2.144", "Si 0.932 -0.071 3.737", "O -2.857 2.674 -0.751", "O -0.402 -1.210 -0.834", "P -1.741 -0.732 -1.490", "O -2.559 0.013 -0.454", "O -1.497 -0.009 -2.791", "O -2.491 -2.085 -1.925", "O -0.018 3.045 1.302", "O 1.117 2.588 -1.148", "O -1.001 2.447 -2.544", "H -1.357 0.321 0.740", "H -2.734 -2.658 -1.178", "H 1.317 -0.233 -3.160", "H 2.037 -2.295 -2.151", "H 3.592 -0.484 -2.439", "H 1.311 -2.602 1.878", "H 0.201 -4.093 -0.918", "H -1.648 -3.526 0.494", "H 0.142 -4.874 1.351", "H 2.131 0.796 1.928", "H 1.958 -0.277 4.786", "H 0.330 1.267 3.873", "H -0.071 -1.149 3.803", "H -0.112 2.516 -2.006", "H -3.741 2.885 -1.089", "H 2.744 0.157 -0.091", "H -1.740 2.686 -1.885", "H -2.853 1.689 -0.605", "H -0.217 2.078 1.341", "H -0.882 3.469 1.180", "H 0.763 2.892 -0.274", "H 1.386 1.652 -0.971", "H -1.164 1.429 -2.708", "H 2.617 -0.730 2.197"], "saddle 2": ["O -0.580 0.324 1.226", "Si 0.576 -0.682 0.568", "N 1.772 0.087 -0.546", "Si 2.156 -0.732 -2.089", "N 0.845 -2.310 1.047", "Si 0.076 -3.727 0.416", "N 1.702 -0.032 2.141", "Si 0.878 -0.046 3.753", "O -2.954 2.676 -0.830", "O -0.407 -1.190 -0.810", "P -1.786 -0.810 -1.474", "O -2.582 0.007 -0.475", "O -1.596 -0.231 -2.843", "O -2.514 -2.226 -1.718", "O -0.098 3.035 1.254", "O 1.030 2.437 -1.089", "O -0.972 2.400 -2.753", "H -1.445 0.296 0.735", "H -2.727 -2.710 -0.902", "H 1.222 -0.283 -3.136", "H 2.132 -2.201 -1.941", "H 3.530 -0.294 -2.429", "H 1.504 -2.504 1.798", "H 0.403 -4.014 -1.002", "H -1.404 -3.674 0.540", "H 0.561 -4.863 1.242", "H 1.983 0.938 1.945", "H -0.044 -1.195 3.803", "H 1.936 -0.197 4.778", "H 0.185 1.244 3.914", "H 0.270 2.422 -1.767", "H -3.854 2.825 -1.154", "H 2.656 0.303 -0.076", "H -1.703 2.673 -2.151", "H -2.885 1.696 -0.695", "H -0.346 2.086 1.360", "H -0.939 3.504 1.145", "H 0.630 2.791 -0.243", "H 1.357 1.297 -0.841", "H -1.154 1.432 -2.881", "H 2.588 -0.551 2.181"], "intermediate 2": ["O -0.809 1.347 -0.048", "Si -0.693 -0.289 -0.239", "N -1.903 -0.370 1.383", "Si -3.227 0.861 1.380", "N -1.741 -1.358 -1.073", "Si -1.555 -1.889 -2.719", "N 0.624 -1.082 0.804", "Si 0.670 -2.896 0.784", "O 3.217 1.934 0.900", "O 0.370 -0.244 -1.631", "P 1.874 0.052 -1.988", "O 2.707 -0.164 -0.741", "O 2.239 -1.069 -3.084", "O 2.019 1.366 -2.694", "O 0.222 0.168 3.345", "O 0.032 3.005 -1.962", "O 0.758 2.456 2.024", "H -0.488 1.945 -0.781", "H -2.288 -1.313 1.509", "H -4.308 0.317 2.235", "H -3.722 1.030 0.001", "H -2.702 2.108 1.963", "H -2.592 -1.688 -0.622", "H -2.742 -2.744 -2.993", "H -1.557 -0.781 -3.703", "H -0.344 -2.714 -2.934", "H 0.594 -0.735 1.790", "H 1.785 -3.291 1.668", "H -0.627 -3.373 1.298", "H 0.909 -3.297 -0.613", "H 3.053 1.191 0.264", "H 3.552 2.662 0.356", "H -1.336 -0.212 2.233", "H 0.141 2.165 1.319", "H 2.171 -1.980 -2.750", "H 0.504 1.063 3.016", "H 0.779 -0.040 4.109", "H 0.406 3.803 -1.558", "H 0.814 2.484 -2.290", "H 1.652 2.317 1.626", "H 1.543 -0.746 0.415"], "saddle 3": ["O 0.696 1.329 0.309", "Si -0.460 0.195 -0.200", "N -1.987 -1.058 -0.428", "Si -1.723 -2.821 -0.114", "N -1.513 1.485 -0.703", "Si -1.270 3.155 -0.311", "N 0.372 -0.367 -1.786", "Si 0.127 0.703 -3.239", "O 3.171 -0.595 -1.187", "O 0.094 -1.041 0.843", "P 1.338 -1.328 1.803", "O 0.896 -2.281 2.873", "O 1.928 -0.007 2.227", "O 2.368 -2.123 0.873", "O 2.989 2.091 -0.972", "O -2.151 0.366 2.091", "O -1.367 -1.397 4.061", "H -1.860 -0.206 2.842", "H -2.640 -0.698 0.285", "H -1.714 -3.069 1.334", "H -0.486 -3.236 -0.804", "H -2.880 -3.510 -0.734", "H -2.436 1.276 -1.076", "H -1.183 3.425 1.148", "H -0.088 3.763 -0.967", "H -2.475 3.867 -0.819", "H 1.399 -0.460 -1.603", "H 0.987 0.124 -4.294", "H 0.566 2.060 -2.884", "H -1.295 0.616 -3.614", "H 3.795 -0.901 -1.862", "H 3.295 0.387 -1.103", "H -2.467 -0.912 -1.325", "H -1.112 -0.972 4.893", "H 1.243 1.021 1.077", "H 3.530 2.541 -0.307", "H 2.112 1.951 -0.539", "H -2.126 1.272 2.431", "H 2.744 -1.568 0.135", "H -0.519 -1.751 3.682", "H 0.098 -1.326 -2.038"], "intermediate 3": ["O -1.688 0.702 0.819", "Si -0.426 -0.330 0.233", "N -0.973 -0.122 -1.644", "Si -2.607 0.567 -1.947", "N -1.327 -1.855 0.398", "Si -0.835 -3.468 0.084", "N 0.403 -0.530 2.022", "Si -0.206 0.569 3.314", "O -1.410 3.393 0.581", "O 0.588 1.080 0.088", "P 1.486 1.934 -0.867", "O 2.931 1.848 -0.443", "O 0.973 3.427 -0.604", "O 1.216 1.548 -2.311", "O 3.186 -0.486 0.841", "O 1.060 -1.388 -0.399", "O 1.841 -1.014 -2.878", "H -2.483 0.289 1.182", "H -0.272 0.481 -2.125", "H -2.889 0.348 -3.385", "H -2.559 2.010 -1.660", "H -3.604 -0.152 -1.133", "H -2.308 -1.767 0.655", "H 0.295 -3.926 0.940", "H -0.430 -3.721 -1.327", "H -1.998 -4.351 0.374", "H 0.270 -1.503 2.321", "H -0.036 1.968 2.888", "H 0.633 0.303 4.507", "H -1.605 0.212 3.608", "H -1.313 3.755 1.475", "H -1.545 2.418 0.712", "H -0.912 -1.037 -2.103", "H 1.763 -0.026 -2.797", "H 0.063 3.461 -0.178", "H 3.230 0.400 0.380", "H 4.038 -0.922 0.692", "H 1.924 -1.159 0.068", "H 1.312 -1.343 -1.378", "H 2.790 -1.199 -2.949", "H 1.424 -0.412 1.944"], "saddle 4": ["O -1.939 0.648 0.616", "Si -0.628 -0.543 0.278", "N -0.978 -0.349 -1.675", "Si -2.489 0.470 -2.187", "N -1.768 -1.914 0.432", "Si -1.380 -3.551 0.121", "N -0.207 -0.570 2.224", "Si 1.033 0.571 2.855", "O -1.666 3.053 0.890", "O 0.453 0.893 0.204", "P 1.073 1.984 -0.717", "O 2.493 2.321 -0.079", "O 0.270 3.273 -0.608", "O 1.233 1.454 -2.126", "O 4.186 0.274 -0.107", "O 0.667 -1.637 -0.013", "O 2.593 -0.857 -1.989", "H -2.774 0.305 0.962", "H -0.174 0.144 -2.104", "H -2.614 0.259 -3.650", "H -2.359 1.912 -1.914", "H -3.646 -0.145 -1.511", "H -2.738 -1.744 0.684", "H -0.378 -4.154 1.044", "H -0.898 -3.819 -1.265", "H -2.635 -4.342 0.291", "H -1.088 -0.446 2.734", "H 2.317 0.315 2.185", "H 1.180 0.250 4.299", "H 0.545 1.955 2.732", "H -1.390 3.250 1.801", "H -1.813 1.961 0.817", "H -0.951 -1.301 -2.054", "H 2.807 -1.284 -2.831", "H -0.812 3.219 0.254", "H 3.142 1.553 -0.071", "H 3.728 -0.266 -0.797", "H 4.073 -0.222 0.719", "H 1.337 -1.377 -0.670", "H 2.120 -0.009 -2.204", "H 0.075 -1.535 2.430"], "intermediate 4": ["O -1.974 0.616 0.576", "Si -0.700 -0.566 0.269", "N -1.015 -0.387 -1.695", "Si -2.504 0.475 -2.204", "N -1.808 -1.963 0.419", "Si -1.392 -3.594 0.111", "N -0.261 -0.580 2.217", "Si 1.043 0.491 2.838", "O -1.627 3.157 1.099", "O 0.414 0.891 0.181", "P 1.054 1.937 -0.739", "O 2.423 2.368 -0.080", "O 0.201 3.254 -0.688", "O 1.227 1.461 -2.151", "O 4.204 0.450 -0.122", "O 0.621 -1.635 -0.008", "O 2.637 -0.863 -1.919", "H -2.804 0.250 0.905", "H -0.199 0.069 -2.136", "H -2.626 0.273 -3.670", "H -2.343 1.913 -1.931", "H -3.680 -0.121 -1.545", "H -2.783 -1.807 0.663", "H -0.385 -4.179 1.040", "H -0.897 -3.853 -1.272", "H -2.634 -4.407 0.272", "H -1.133 -0.396 2.726", "H 2.296 0.197 2.125", "H 1.216 0.140 4.272", "H 0.614 1.897 2.746", "H -1.245 3.243 1.986", "H -1.792 2.172 0.974", "H -1.019 -1.344 -2.062", "H 2.880 -1.343 -2.724", "H -0.508 3.282 0.055", "H 3.130 1.642 -0.066", "H 3.760 -0.148 -0.773", "H 4.179 -0.029 0.722", "H 1.308 -1.360 -0.640", "H 2.158 -0.048 -2.207", "H -0.036 -1.557 2.435"], "saddle 5": ["O -1.932 0.757 0.472", "Si -0.685 -0.370 0.274", "N -1.106 -0.394 -1.662", "Si -2.819 -0.068 -2.110", "N -1.504 -1.815 0.759", "Si -0.910 -3.425 0.586", "N 0.058 0.215 2.005", "Si -0.635 -0.610 3.447", "O 2.115 -1.143 -2.523", "O 0.354 1.902 -0.418", "P 1.544 2.141 -1.312", "O 2.905 1.865 -0.741", "O 1.410 3.674 -1.775", "O 1.348 1.363 -2.693", "O 0.052 3.229 1.924", "O 0.821 -0.989 -0.173", "O 2.926 0.033 1.221", "H -1.672 1.668 0.274", "H -0.495 0.301 -2.113", "H -2.985 -0.557 -3.500", "H -3.044 1.388 -2.070", "H -3.714 -0.821 -1.215", "H -2.493 -1.731 0.987", "H 0.325 -3.663 1.375", "H -0.601 -3.781 -0.827", "H -1.966 -4.349 1.073", "H 1.085 0.116 2.022", "H -2.104 -0.509 3.400", "H -0.119 0.119 4.631", "H -0.152 -2.002 3.474", "H 1.657 -1.705 -3.167", "H 1.603 -1.237 -1.678", "H -0.791 -1.292 -2.047", "H 3.027 0.728 0.516", "H 2.156 3.991 -2.312", "H 0.182 2.893 1.004", "H -0.815 3.661 1.911", "H 1.612 -0.755 0.366", "H 3.746 -0.482 1.217", "H 1.708 0.421 -2.700", "H -0.091 1.234 2.098"], "intermediate 5": ["O -0.739 0.422 -0.938", "Si -0.606 -1.099 -0.305", "N -1.176 -1.752 -2.136", "Si -1.582 -3.498 -2.310", "N -1.985 -1.863 0.422", "Si -2.100 -3.107 1.620", "N 0.001 -0.392 1.463", "Si -1.223 0.490 2.449", "O 1.022 6.163 0.379", "O 0.136 2.522 0.351", "P 1.640 2.588 0.486", "O 2.262 1.413 1.201", "O 2.095 3.900 1.253", "O 2.304 2.789 -0.955", "O 3.147 -0.916 0.209", "O 0.775 -1.971 -0.500", "O 1.253 1.120 -2.748", "H -0.462 1.225 -0.404", "H -1.972 -1.178 -2.442", "H -1.402 -3.869 -3.732", "H -2.992 -3.658 -1.907", "H -0.678 -4.283 -1.452", "H -2.859 -1.712 -0.088", "H -0.852 -3.087 2.420", "H -2.250 -4.461 1.025", "H -3.269 -2.874 2.504", "H 0.343 -1.195 2.004", "H -2.214 1.125 1.565", "H -0.515 1.489 3.277", "H -1.866 -0.514 3.321", "H 0.055 6.138 0.465", "H 1.180 6.287 -0.571", "H -0.414 -1.493 -2.773", "H 0.494 0.789 -2.214", "H 1.681 4.748 0.910", "H 3.620 -1.353 0.933", "H 2.901 -0.020 0.561", "H 1.637 -1.625 -0.148", "H 1.817 0.344 -2.890", "H 1.949 2.160 -1.653", "H 0.843 0.208 1.348"], "saddle 6": ["O -1.661 1.007 0.319", "Si -1.093 -0.507 0.207", "N -2.140 -0.929 -1.329", "Si -2.268 -2.655 -1.853", "N -1.741 -1.656 1.299", "Si -1.026 -3.060 2.018", "N 0.415 0.210 2.076", "Si -0.459 0.533 3.560", "O 3.201 0.835 -2.509", "O -0.159 3.139 0.197", "P 1.239 2.994 -0.324", "O 2.250 2.281 0.531", "O 1.738 4.498 -0.618", "O 1.149 2.295 -1.760", "O 2.845 -0.241 -0.025", "O 0.299 -0.916 -0.519", "O -0.893 0.918 -3.130", "H -1.066 1.814 0.328", "H -3.086 -0.553 -1.179", "H -3.296 -3.286 -1.005", "H -0.948 -3.286 -1.678", "H -2.676 -2.654 -3.274", "H -2.748 -1.567 1.454", "H 0.409 -2.798 2.276", "H -1.116 -4.263 1.148", "H -1.727 -3.364 3.289", "H 1.110 -0.533 2.186", "H -1.708 1.263 3.257", "H 0.338 1.352 4.513", "H -0.767 -0.765 4.201", "H 1.961 1.776 -2.062", "H 2.950 0.253 -3.243", "H -1.742 -0.323 -2.085", "H -0.241 1.439 -2.612", "H 2.673 4.561 -0.874", "H 2.713 0.704 0.269", "H 3.425 -0.660 0.627", "H 1.210 -0.703 -0.197", "H 3.231 0.257 -1.711", "H -1.520 1.573 -3.471", "H 0.923 1.019 1.702"], "the products' complex": ["O 1.407 -1.558 0.905", "Si 1.592 -0.229 1.823", "N 1.968 -0.601 3.446", "Si 0.882 -0.804 4.785", "N 2.768 0.819 1.112", "Si 3.455 2.230 1.874", "N 1.036 1.513 -1.318", "Si -0.473 2.526 -1.103", "O 0.111 0.523 1.835", "O -1.680 -2.196 -1.039", "P -0.760 -1.520 -2.148", "O -0.777 -2.431 -3.342", "O 0.600 -1.169 -1.577", "O -1.426 -0.105 -2.467", "O -3.802 -0.271 -3.604", "O -2.177 -0.775 1.116", "O -3.125 -2.691 -4.645", "H 1.085 -1.453 -0.037", "H 2.953 -0.771 3.657", "H 1.633 -1.448 5.889", "H -0.275 -1.654 4.405", "H 0.339 0.492 5.270", "H 3.387 0.358 0.439", "H 4.603 1.911 2.761", "H 2.381 2.852 2.686", "H 3.918 3.179 0.832", "H 1.621 1.855 -2.091", "H -1.406 1.778 -0.254", "H -0.981 2.811 -2.455", "H 0.007 3.754 -0.437", "H -2.348 -0.144 -2.870", "H 0.003 1.377 2.279", "H -1.367 -0.294 1.410", "H 0.836 0.489 -1.512", "H 1.647 1.505 -0.474", "H -4.518 -0.389 -2.962", "H -3.685 -1.158 -4.034", "H -2.949 -2.668 -5.597", "H -2.415 -1.350 1.859", "H -1.836 -1.646 -0.208", "H -2.230 -2.647 -4.210"], "saddle 7": ["O -0.053 0.303 1.260", "Si -0.832 -0.222 -0.088", "N -1.855 -1.556 0.184", "Si -2.992 -2.322 -0.872", "N -0.308 0.075 -1.708", "Si 0.239 -1.116 -2.882", "N -2.021 1.256 -0.019", "Si -2.692 1.633 1.628", "O 1.042 -1.337 2.981", "O 2.074 1.972 1.139", "P 2.883 1.499 -0.164", "O 4.093 2.356 -0.281", "O 1.895 1.855 -1.393", "O 3.048 -0.006 -0.128", "O 0.939 -1.642 -0.249", "O 3.637 -1.194 2.230", "O -0.396 3.500 -0.698", "H 0.371 -0.369 1.881", "H -1.751 -1.988 1.104", "H -2.569 -3.688 -1.271", "H -4.321 -2.435 -0.218", "H -3.108 -1.473 -2.082", "H -0.830 0.822 -2.170", "H -0.370 -2.448 -2.672", "H 1.713 -1.235 -2.918", "H -0.215 -0.591 -4.195", "H -2.785 1.139 -0.698", "H -1.733 2.530 2.294", "H -3.984 2.315 1.395", "H -2.892 0.368 2.356", "H 2.007 -1.373 2.744", "H 0.720 -2.247 2.891", "H -1.496 2.106 -0.343", "H 1.246 1.441 1.271", "H 1.185 1.176 -1.542", "H 0.973 -2.331 0.432", "H 1.777 -1.107 -0.158", "H 3.499 -0.762 1.348", "H 4.081 -2.034 2.038", "H 0.462 3.111 -0.961", "H -0.681 4.018 -1.466"], "intermediate 6": ["O -0.099 0.666 1.141", "Si -0.859 0.168 -0.261", "N -2.394 -0.614 -0.249", "Si -2.830 -2.271 -0.534", "N -0.067 0.560 -1.775", "Si -0.017 -0.447 -3.209", "N -1.726 1.978 -0.180", "Si -2.335 2.489 1.452", "O 0.136 -2.769 1.989", "O 1.901 2.476 0.949", "P 3.101 1.764 0.155", "O 4.255 2.706 0.115", "O 2.556 1.594 -1.347", "O 3.334 0.385 0.744", "O -0.023 -1.489 -0.242", "O 2.483 -1.711 -0.634", "O 1.764 -0.679 2.618", "H 0.456 0.049 1.676", "H -3.216 -0.014 -0.204", "H -2.386 -3.177 0.555", "H -4.313 -2.306 -0.598", "H -2.286 -2.802 -1.807", "H -0.247 1.520 -2.074", "H -1.364 -0.915 -3.623", "H 0.841 -1.632 -2.996", "H 0.550 0.389 -4.294", "H -2.465 2.045 -0.891", "H -1.223 3.141 2.162", "H -3.434 3.451 1.210", "H -2.849 1.299 2.154", "H 0.755 -2.114 2.390", "H -0.656 -2.761 2.549", "H -1.029 2.675 -0.473", "H 1.108 1.888 1.066", "H 1.685 1.120 -1.438", "H -0.077 -2.024 0.624", "H 0.980 -1.540 -0.482", "H 2.874 -0.922 -0.162", "H 2.783 -1.644 -1.553", "H 2.431 -0.279 1.996", "H 1.900 -0.254 3.477"], "saddle 8": ["O -0.048 0.608 1.174", "Si -0.875 0.191 -0.228", "N -2.458 -0.499 -0.171", "Si -2.963 -2.125 -0.492", "N -0.196 0.753 -1.752", "Si -0.196 -0.175 -3.240", "N -1.706 2.064 0.058", "Si -2.204 2.447 1.751", "O 1.899 -0.876 2.447", "O 1.961 2.375 1.005", "P 3.071 1.735 0.045", "O 4.256 2.636 0.024", "O 2.415 1.728 -1.415", "O 3.304 0.289 0.470", "O -0.086 -1.395 -0.413", "O 2.287 -1.580 -0.890", "O 0.158 -2.884 1.807", "H 0.519 -0.060 1.625", "H -3.249 0.129 -0.042", "H -4.447 -2.126 -0.415", "H -2.565 -2.614 -1.835", "H -2.447 -3.099 0.502", "H -0.452 1.715 -1.979", "H -1.500 -0.835 -3.498", "H 0.858 -1.210 -3.242", "H 0.069 0.791 -4.335", "H -2.479 2.205 -0.603", "H -2.706 1.220 2.395", "H -1.040 3.020 2.450", "H -3.293 3.449 1.671", "H 2.090 -0.510 3.323", "H 2.522 -0.432 1.815", "H -1.001 2.758 -0.220", "H 1.160 1.792 1.118", "H 1.515 1.293 -1.488", "H -0.127 -1.998 0.379", "H 1.157 -1.484 -0.693", "H 2.589 -2.427 -0.521", "H 2.750 -0.826 -0.350", "H 0.882 -2.301 2.134", "H 0.574 -3.741 1.630"], "intermediate 7": ["O -0.180 0.621 1.061", "Si -1.035 0.029 -0.267", "N -2.616 -0.637 -0.061", "Si -3.075 -2.306 -0.093", "N -0.423 0.459 -1.865", "Si -0.115 -0.729 -3.122", "N -1.894 1.951 -0.192", "Si -2.330 2.539 1.452", "O 2.993 -2.404 2.124", "O 1.547 2.503 0.730", "P 2.643 2.231 -0.369", "O 3.548 3.389 -0.513", "O 1.893 1.903 -1.717", "O 3.435 0.938 0.051", "O -0.211 -1.508 -0.334", "O 2.471 -1.418 -0.383", "O 0.639 -1.203 2.823", "H 0.194 -0.060 1.687", "H -3.412 -0.007 0.012", "H -2.852 -2.962 -1.407", "H -2.350 -3.106 0.928", "H -4.528 -2.360 0.212", "H -0.890 1.268 -2.279", "H -1.170 -1.765 -3.217", "H 1.195 -1.390 -2.935", "H -0.083 0.028 -4.399", "H -2.696 1.997 -0.833", "H -1.147 3.191 2.041", "H -3.424 3.527 1.296", "H -2.808 1.402 2.261", "H 2.928 -2.115 1.184", "H 3.782 -1.962 2.471", "H -1.208 2.603 -0.591", "H 0.875 1.756 0.892", "H 1.056 1.326 -1.691", "H -0.254 -2.058 0.462", "H 1.475 -1.449 -0.429", "H 3.012 0.034 -0.146", "H 2.792 -1.808 -1.211", "H 0.701 -0.824 3.712", "H 1.519 -1.624 2.652"], "saddle 9": ["O -0.105 0.293 0.858", "Si -0.988 -0.200 -0.460", "N -2.619 -0.683 -0.257", "Si -3.194 -2.235 0.259", "N -0.462 0.516 -1.963", "Si 0.144 -0.417 -3.322", "N -1.873 2.045 -0.107", "Si -2.073 2.351 1.621", "O 2.963 -1.477 2.435", "O 2.018 1.735 0.955", "P 2.714 2.008 -0.429", "O 3.675 3.127 -0.364", "O 1.568 2.318 -1.472", "O 3.419 0.676 -0.880", "O -0.243 -1.733 -0.591", "O 2.431 -1.651 -0.264", "O 0.279 -1.355 2.877", "H 0.006 -0.362 1.610", "H -3.341 0.031 -0.311", "H -2.830 -3.309 -0.701", "H -2.654 -2.631 1.586", "H -4.672 -2.149 0.349", "H -1.051 1.287 -2.281", "H -0.686 -1.616 -3.604", "H 1.533 -0.855 -3.067", "H 0.113 0.482 -4.499", "H -2.728 2.196 -0.651", "H -0.783 2.809 2.177", "H -3.090 3.415 1.835", "H -2.547 1.127 2.302", "H 2.845 -1.552 1.459", "H 3.356 -0.600 2.569", "H -1.168 2.670 -0.510", "H 1.167 1.176 0.920", "H 0.857 1.613 -1.608", "H -0.601 -2.395 -1.200", "H 1.453 -1.756 -0.405", "H 2.978 -0.210 -0.659", "H 2.856 -2.356 -0.777", "H 0.065 -0.924 3.718", "H 1.269 -1.407 2.850"]}, "notes_on_the_results": {"doubts": ["For saddle 5: the surface is so flat that the vibrations don't confirm it as a saddle."]}, "run_times": ["search by a learned potential (OrbMol-v2) plus a model of solvation (41 atoms): 1,499 s on 32 vCPUs (AMD EPYC).", "convergence of saddles, with the descents to their ends, by B3LYP-D4 in C-PCM water, in PySCF, 10 runs (41 atoms): 372 to 2,239 s each on 16 vCPUs (AMD EPYC, Intel Xeon).", "relaxation of the lowest candidates by B3LYP-D4 in C-PCM water, in PySCF, 10 runs (41 atoms): 294 to 1,647 s each on 16 vCPUs (AMD EPYC, Intel Xeon).", "vibrations by B3LYP-D4 in C-PCM water, in PySCF, 36 runs (41 atoms): 1,059 to 1,999 s each on 32 vCPUs (AMD EPYC, Intel Xeon).", "def2-TZVPD single points in PySCF, in four functionals in SMD water, and in ωB97M-V also in C-PCM and a vacuum, 20 runs (41 atoms): 735 to 1,259 s each on 16 vCPUs (AMD EPYC, Intel Xeon).", "search by a learned potential (OrbMol-v2) plus a model of solvation, 4 runs (17 to 21 atoms): 182 to 636 s each on 16 vCPUs (AMD EPYC, Intel Xeon).", "relaxation of the lowest candidates by B3LYP-D4 in C-PCM water, in PySCF, 4 runs (17 to 21 atoms): 146 to 268 s each on 8 vCPUs (AMD EPYC, Intel Xeon).", "vibrations by B3LYP-D4 in C-PCM water, in PySCF, 4 runs (17 to 21 atoms): 153 to 590 s each on 16 vCPUs (AMD EPYC, Intel Xeon).", "def2-TZVPD single points in PySCF, in four functionals in SMD water, and in ωB97M-V also in C-PCM and a vacuum, 6 runs (3 to 21 atoms): 18 to 464 s each on 4 vCPUs (AMD EPYC, Intel Xeon).", "search by a learned potential (OrbMol-v2) plus a model of solvation, 2 runs (3 to 7 atoms): 10 to 22 s each on 4 vCPUs (AMD EPYC).", "relaxation of the lowest candidates by B3LYP-D4 in C-PCM water, in PySCF, 2 runs (3 to 7 atoms): 17 to 19 s each on 4 vCPUs (AMD EPYC).", "vibrations by B3LYP-D4 in C-PCM water, in PySCF, 2 runs (3 to 7 atoms): 7 to 32 s each on 4 vCPUs (AMD EPYC)."]}